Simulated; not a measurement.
{"formula": "CaZn2(OH)6·2H2O", "space_group": "P2_1/c", "property": "band gap", "method": {"name": "HSE06, without phonons or spin–orbit coupling, but for the values that name the coupling", "program": "dft"}, "caution": "The crystal's structure or ground state is in some doubt; see the notes after the results.", "structure": {"cell": {"a": 6.357, "b": 10.862, "c": 5.749, "beta": 103.16}, "sites": [["Ca", "2a", 0, 0, 0], ["Zn", "4e", 0.4646, 0.1673, 0.8384], ["O", "4e", 0.0356, 0.6568, 0.2262], ["O", "4e", 0.1589, 0.1288, 0.7637], ["O", "4e", 0.3446, 0.542, 0.7463], ["O", "4e", 0.4649, 0.6786, 0.3066], ["H", "4e", 0.0331, 0.2398, 0.2732], ["H", "4e", 0.101, 0.1218, 0.5921], ["H", "4e", 0.1927, 0.6697, 0.2417], ["H", "4e", 0.3344, 0.5547, 0.9093], ["H", "4e", 0.4646, 0.1034, 0.2353]], "relaxed_in": "r²SCAN", "starting_structure": "a calculated one from the Materials Project"}, "values": {"band_gap_eV": 5.47, "gap_type": "direct", "valence_top_at": "Γ", "conduction_bottom_at": "Γ", "least_direct_gap_eV": 5.47, "band_gap_with_spin_orbit_eV": 5.47}, "ground_state": {"method": "r²SCAN", "program": "dft", "energy_above_hull_meV_per_atom": 0, "band_gap_eV": 4.09, "magnetic_order": "none"}, "notes_on_the_results": {"notes": ["Spin–orbit coupling doesn't change the gap in r²SCAN on this structure, and so is taken not to change HSE06's.", "The remaining notes are on the crystal's structure and ground state.", "Learned potentials relaxed some other structures of this formula and put them higher, and DFT didn't calculate them, so one may still be lower."], "on_the_method": {"known_error": "In our tests on crystals other than halides to which it gave 4 to 6 eV, HSE06 missed 14 measured band gaps by 0.4 eV on average, nearly always too narrow, and 28 edges of absorption by as much, either way."}}, "run_times": {"this_property": ["HSE06 single point with band energies (42 atoms, 20 k-points, bands at 6 k-points): 35 s on 16 vCPUs (AMD EPYC).", "r²SCAN+SOC single point with band energies (42 atoms, 36 k-points, with a search for the band edges over many further k-points): 28 s on 16 vCPUs (AMD EPYC).", "Together these used 17 vCPU-minutes.", "Of these, the runs added for a study of the band edges with spin–orbit coupling (methods run: r²SCAN+SOC) used 7.5 vCPU-minutes.", "A calculation may also rest on runs that weren't added for it."]}}